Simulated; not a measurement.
{"material": "amorphous Sc₀.₈Y₀.₂O₁.₅ on monolayer MoS₂", "family": "amorphous insulators on monolayer channels", "design": {"channel": "MoS2", "host": "Sc", "guest": "Y", "share": 0.2, "nitrogen": 0}, "what": "one periodic stack of amorphous Sc₀.₈Y₀.₂O₁.₅ and monolayer MoS₂, with two interfaces", "formula": "Mo12Sc37Y9H8O73S24", "method": "A stack is periodic, with one perfect trigonal prismatic sheet of 12 formula units between the two faces of a film of the insulator. The film was melted and quenched alone by the learned potential PET-MAD, with every mass set to 25 u, and four hydrogens on each face, which extra anions balance (two H₂O in an oxide). Restraints kept it within 21 Å, the anions apart, and each hydrogen on an anion near its face. That potential, with D3's dispersion, laid the sheet on the film and set the stack's height. Then r²SCAN+rVV10 relaxed its atoms for up to about eight steps at Γ, and r²SCAN at one other k-point lined up the sheet and the film's middle by the potentials at their atoms. The insulator's edges are medians over 5 cells of the glass alone, which PET-MAD quenched and r²SCAN relaxed. They are from PBE0 with 1/ε∞ of exact exchange, in one snapshot of PET-MAD's zero-point and 300 K vibrations. The sheet is cut from the 2H crystal, as r²SCAN+rVV10 relaxes that. Its edges are the free sheet's in HSE06, each moved as spin–orbit coupling moves r²SCAN's. The code is our DFT code, but for the crystal, the spin–orbit shifts and the glass's ε∞, which are VASP's. VASP is version 6.6.1, in our patched build r9 for the channel, and our patched build r10 for the permittivity. Stacks and cells of the glass are tested by their structures, with limits of our own, and those that fail are left out of the means. A stack fails if its film flew apart in the melt, if its film is polarised, if it holds a molecule of N₂, or if it partly crystallised. A cell of the glass fails for either of the last two reasons, and also counts as partly crystallised if neighbouring cations' bond-order vectors q₆ overlap by over 0.5 on average. One with a bond between two anions is also run in r²SCAN on 2×2×2 k-points, and fails unless it has a gap of at least 0.5 eV there. Any that fail several tests are counted under only one. The method's own check against measurements was made without these tests. A film counts as polarised if its ions' formal charges, such as −2 for O, add up to a dipole of over 15 e Å, or if its potential varies by over 1 eV with depth. That potential is r²SCAN's at the atoms, less the bulk glass's, averaged over each of six layers 3 Å deep, and without the part that the two surfaces share in the median of this design's films. PET-MAD gives forces in two ways, as the gradient of its energy and by a quicker direct prediction, which needn't agree with it. The glass alone was quenched with the gradient. The stacks, and the glasses in the method's own check against measurements, were quenched with the direct forces.", "check_against_measurements": {"summary": "This method failed its check, against 20 barriers for holes by photoemission on MoS₂ and WS₂ of one or more layers. A change of insulator was 1.31 eV off (root mean square), where 0.5 was allowed and predicting no change gives 1.28. The values were 1.0 eV off, and the worst, one each of TiO₂ and ZnO, 2.5 eV. Three changes of channel on silica were 0.95 eV off, against 0.57. Six conduction edges by internal photoemission were from 0.4 eV too low to 1.4 eV too high. These figures are from before hydrogen was tethered to the anions in the melt. The channel's gap, which the barrier for electrons subtracts, is unchecked, as are the density, the permittivity and the bonds.", "properties": {}}, "caveats": ["A stack has a gap if r²SCAN gives it over 0.3 eV at its one k-point. The others are averaged in, and the mean is unsound if they are the majority.", "By our own rule, a cell is partly crystallised if its cations' strongest Bragg peak is over half a perfect crystal's. Glassy ones have 0.15 to 0.4 of it, and some lie between.", "The hybrid's gaps of these glasses can miss those of real films by about 2 eV either way. Silica's is 9.9 eV against a measured 8.9 (Afanas'ev and Stesmans, 2000).", "The quick quench leaves defects in some films, such as molecules of water, or silicon with under four anions."], "caution": "Some of these results are doubtful; see the notes after them.", "this_stack": {"electron_barrier_ev": 3.295, "hole_barrier_ev": 0.517, "r2scan_gap_at_one_k_point_ev": 1.651}, "mean_of_all_stacks": {"electron_barrier_ev": 3.258, "hole_barrier_ev": 0.554, "percent_with_a_gap": 100.0}, "stacks_in_the_mean": "14 of 16", "partly_crystallised": false, "strongest_bragg_peak_of_the_cations": 0.268, "closest_pair_across_without_hydrogen": {"atoms": "S–O", "angstrom": 2.78}, "hydrogens_on_no_anion": 0, "oxygens_with_two_or_more_hydrogens": 1, "quench_ps": 14.1, "structure_from_learned_potential": {"lattice_angstrom": [[11.0, 0.0, 0.0], [-5.5, 9.526, 0.0], [0.0, 0.0, 22.825]], "sites_fractional": [["Mo", 0.21, 0.705, 0.0594], ["S", 0.8731, 0.3711, 0.9929], ["S", 0.877, 0.3742, 0.1294], ["Mo", 0.3745, 0.0386, 0.0617], ["S", 0.042, 0.7063, 0.9922], ["S", 0.047, 0.7086, 0.1268], ["Mo", 0.2086, 0.2074, 0.0597], ["S", 0.8765, 0.8751, 0.9937], ["S", 0.8761, 0.8723, 0.1299], ["Mo", 0.3749, 0.5374, 0.0597], ["S", 0.0403, 0.2047, 0.9921], ["S", 0.0443, 0.2091, 0.1285], ["Mo", 0.5427, 0.8729, 0.0612], ["S", 0.2071, 0.5363, 0.9922], ["S", 0.2088, 0.5374, 0.1272], ["Mo", 0.5405, 0.3711, 0.0611], ["S", 0.2092, 0.0396, 0.9923], ["S", 0.2078, 0.0428, 0.1284], ["Mo", 0.7094, 0.7075, 0.0612], ["S", 0.3762, 0.3713, 0.9916], ["S", 0.3742, 0.3724, 0.1285], ["Mo", 0.8769, 0.0402, 0.062], ["S", 0.5429, 0.7069, 0.9927], ["S", 0.5406, 0.7045, 0.1287], ["Mo", 0.7093, 0.2057, 0.0623], ["S", 0.3769, 0.8741, 0.9928], ["S", 0.3743, 0.8709, 0.1287], ["Mo", 0.8758, 0.5392, 0.0608], ["S", 0.5411, 0.2028, 0.9945], ["S", 0.5415, 0.2051, 0.1299], ["Mo", 0.0427, 0.8744, 0.0606], ["S", 0.709, 0.5411, 0.994], ["S", 0.7073, 0.5391, 0.1288], ["Mo", 0.0408, 0.3714, 0.0601], ["S", 0.7104, 0.0406, 0.9943], ["S", 0.71, 0.0397, 0.1305], ["O", 0.3369, 0.12, 0.5805], ["Sc", 0.1414, 0.0911, 0.7428], ["O", 0.9551, 0.0615, 0.4093], ["Sc", 0.9705, 0.973, 0.3291], ["O", 0.6622, 0.8147, 0.6257], ["Sc", 0.27, 0.4461, 0.6748], ["O", 0.6406, 0.363, 0.887], ["O", 0.9059, 0.5626, 0.4459], ["O", 0.0455, 0.8612, 0.4528], ["O", 0.4665, 0.4862, 0.6624], ["Sc", 0.8422, 0.1265, 0.2764], ["O", 0.5347, 0.9095, 0.2614], ["O", 0.768, 0.9481, 0.326], ["Y", 0.5604, 0.732, 0.8483], ["O", 0.1786, 0.4053, 0.4162], ["Y", 0.684, 0.5196, 0.4436], ["Sc", 0.6469, 0.0343, 0.7882], ["Sc", 0.5692, 0.5452, 0.742], ["Sc", 0.4864, 0.8107, 0.6754], ["O", 0.7411, 0.6794, 0.6963], ["O", 0.9963, 0.498, 0.5532], ["O", 0.5056, 0.5083, 0.513], ["O", 0.7907, 0.9313, 0.505], ["Sc", 0.923, 0.6926, 0.7364], ["O", 0.2879, 0.1106, 0.804], ["O", 0.211, 0.4043, 0.5858], ["Sc", 0.124, 0.9224, 0.6205], ["Sc", 0.815, 0.1942, 0.6759], ["Sc", 0.0178, 0.0336, 0.4942], ["Sc", 0.2512, 0.2761, 0.3881], ["Sc", 0.2334, 0.1652, 0.2607], ["Sc", 0.1409, 0.4542, 0.5183], ["O", 0.4473, 0.2662, 0.2594], ["O", 0.8355, 0.16, 0.5939], ["Sc", 0.3871, 0.9721, 0.5556], ["O", 0.0102, 0.0888, 0.2578], ["Sc", 0.3951, 0.0447, 0.7472], ["O", 0.9143, 0.6372, 0.2346], ["O", 0.7553, 0.7542, 0.88], ["O", 0.5012, 0.686, 0.7528], ["O", 0.219, 0.2352, 0.6737], ["O", 0.4216, 0.882, 0.7555], ["O", 0.9909, 0.727, 0.6506], ["O", 0.2398, 0.0094, 0.6922], ["O", 0.5409, 0.1638, 0.6841], ["Sc", 0.0042, 0.7029, 0.3862], ["Sc", 0.6852, 0.3247, 0.7388], ["Sc", 0.5679, 0.7689, 0.3142], ["Sc", 0.0214, 0.2712, 0.7642], ["O", 0.611, 0.105, 0.5302], ["Y", 0.1798, 0.4941, 0.3185], ["O", 0.6475, 0.707, 0.4065], ["O", 0.4539, 0.1078, 0.3722], ["O", 0.7852, 0.249, 0.416], ["O", 0.3659, 0.9639, 0.4685], ["Sc", 0.7878, 0.8915, 0.7054], ["O", 0.7251, 0.2211, 0.2794], ["O", 0.7931, 0.594, 0.5402], ["O", 0.0588, 0.6189, 0.7471], ["Sc", 0.4196, 0.2517, 0.6554], ["O", 0.2142, 0.4311, 0.7644], ["O", 0.2448, 0.1648, 0.4638], ["Sc", 0.6816, 0.9723, 0.5667], ["Sc", 0.5209, 0.4403, 0.3088], ["Sc", 0.5796, 0.1239, 0.4418], ["O", 0.0386, 0.1288, 0.8129], ["O", 0.3313, 0.6648, 0.8664], ["O", 0.4934, 0.3318, 0.7433], ["Sc", 0.8232, 0.3733, 0.3419], ["Sc", 0.1328, 0.7844, 0.2746], ["Sc", 0.049, 0.2028, 0.6124], ["O", 0.5655, 0.9247, 0.419], ["O", 0.5622, 0.1687, 0.8032], ["O", 0.7545, 0.5182, 0.7766], ["O", 0.2134, 0.8219, 0.3665], ["Y", 0.4287, 0.5809, 0.4411], ["Sc", 0.7441, 0.5717, 0.8609], ["O", 0.0153, 0.5548, 0.334], ["O", 0.5877, 0.3063, 0.479], ["Y", 0.2616, 0.65, 0.7733], ["O", 0.475, 0.8832, 0.5983], ["O", 0.0247, 0.2362, 0.5046], ["O", 0.7477, 0.9131, 0.795], ["O", 0.2743, 0.3528, 0.3025], ["O", 0.4513, 0.415, 0.396], ["O", 0.257, 0.9772, 0.2518], ["Sc", 0.4624, 0.2854, 0.829], ["O", 0.2891, 0.6499, 0.4799], ["O", 0.0324, 0.0206, 0.581], ["O", 0.5859, 0.9452, 0.87], ["O", 0.9704, 0.284, 0.3292], ["O", 0.3797, 0.6706, 0.359], ["O", 0.2128, 0.6567, 0.2488], ["Y", 0.6432, 0.6057, 0.6006], ["Sc", 0.9918, 0.6756, 0.5208], ["O", 0.8068, 0.3801, 0.6602], ["O", 0.9719, 0.7982, 0.3187], ["Y", 0.4878, 0.0962, 0.2811], ["O", 0.5674, 0.6202, 0.274], ["Y", 0.0508, 0.5601, 0.652], ["Sc", 0.7359, 0.9096, 0.4226], ["O", 0.1856, 0.0912, 0.3449], ["O", 0.9458, 0.0981, 0.6956], ["Sc", 0.964, 0.2466, 0.4212], ["O", 0.9585, 0.739, 0.8398], ["O", 0.6681, 0.993, 0.7015], ["O", 0.5665, 0.3632, 0.5938], ["O", 0.5393, 0.5102, 0.8361], ["O", 0.1761, 0.8219, 0.5634], ["O", 0.2807, 0.6398, 0.6735], ["O", 0.705, 0.4658, 0.3474], ["O", 0.0351, 0.3499, 0.6755], ["Y", 0.7412, 0.3343, 0.563], ["Sc", 0.2511, 0.0079, 0.4129], ["Sc", 0.4248, 0.2919, 0.5223], ["O", 0.8177, 0.2366, 0.7668], ["Sc", 0.353, 0.8021, 0.4191], ["O", 0.9663, 0.8938, 0.7497], ["Sc", 0.9144, 0.9191, 0.8332], ["H", 0.8492, 0.6303, 0.2649], ["H", 0.8786, 0.5468, 0.2163], ["H", 0.5108, 0.8777, 0.2214], ["H", 0.2828, 0.6883, 0.2185], ["H", 0.5075, 0.9449, 0.8888], ["H", 0.0452, 0.7381, 0.842], ["H", 0.2773, 0.5966, 0.896], ["H", 0.6772, 0.2999, 0.8851]]}, "structure_after_r2scan": {"lattice_angstrom": [[11.0, 0.0, 0.0], [-5.5, 9.526, 0.0], [0.0, 0.0, 22.825]], "sites_fractional": [["Mo", 0.2401, 0.7342, 0.0624], ["S", 0.9039, 0.3998, 0.995], ["S", 0.907, 0.4027, 0.1321], ["Mo", 0.4055, 0.0678, 0.0646], ["S", 0.0735, 0.7351, 0.9942], ["S", 0.0759, 0.7365, 0.1301], ["Mo", 0.2396, 0.2363, 0.062], ["S", 0.9075, 0.903, 0.994], ["S", 0.9052, 0.8991, 0.1316], ["Mo", 0.4067, 0.5675, 0.0617], ["S", 0.0713, 0.2342, 0.9942], ["S", 0.0742, 0.2363, 0.1314], ["Mo", 0.5733, 0.9016, 0.0632], ["S", 0.2376, 0.5658, 0.9946], ["S", 0.241, 0.5668, 0.1302], ["Mo", 0.572, 0.3994, 0.0624], ["S", 0.2406, 0.0685, 0.9946], ["S", 0.2376, 0.0714, 0.1312], ["Mo", 0.7396, 0.7354, 0.0619], ["S", 0.4069, 0.4006, 0.993], ["S", 0.4065, 0.4022, 0.1307], ["Mo", 0.9071, 0.0676, 0.0637], ["S", 0.5727, 0.7364, 0.9937], ["S", 0.5725, 0.7334, 0.1308], ["Mo", 0.7392, 0.2338, 0.0647], ["S", 0.4066, 0.9027, 0.9951], ["S", 0.4052, 0.9, 0.1315], ["Mo", 0.9063, 0.5685, 0.0629], ["S", 0.5716, 0.2298, 0.9964], ["S", 0.5727, 0.2349, 0.1329], ["Mo", 0.0728, 0.9021, 0.0628], ["S", 0.7397, 0.5679, 0.9943], ["S", 0.7369, 0.5675, 0.13], ["Mo", 0.0721, 0.4008, 0.0629], ["S", 0.7407, 0.0689, 0.9956], ["S", 0.7408, 0.0668, 0.1331], ["O", 0.3261, 0.109, 0.5805], ["Sc", 0.1295, 0.0829, 0.742], ["O", 0.9473, 0.0535, 0.4072], ["Sc", 0.9614, 0.9601, 0.328], ["O", 0.6543, 0.809, 0.6246], ["Sc", 0.2586, 0.4385, 0.6753], ["O", 0.6315, 0.3621, 0.8879], ["O", 0.8959, 0.5529, 0.445], ["O", 0.0355, 0.8534, 0.4502], ["O", 0.4549, 0.4795, 0.6609], ["Sc", 0.8397, 0.1201, 0.2763], ["O", 0.4982, 0.8761, 0.2617], ["O", 0.7597, 0.9394, 0.3234], ["Y", 0.552, 0.7273, 0.846], ["O", 0.1713, 0.3958, 0.4141], ["Y", 0.672, 0.5074, 0.4426], ["Sc", 0.6371, 0.0277, 0.7876], ["Sc", 0.5593, 0.5398, 0.7399], ["Sc", 0.4782, 0.8025, 0.6744], ["O", 0.7304, 0.6719, 0.6937], ["O", 0.9856, 0.4897, 0.5528], ["O", 0.4944, 0.4974, 0.5116], ["O", 0.7828, 0.9242, 0.5033], ["Sc", 0.9102, 0.6852, 0.731], ["O", 0.2791, 0.1094, 0.803], ["O", 0.1967, 0.3971, 0.5864], ["Sc", 0.1185, 0.9181, 0.6186], ["Sc", 0.8039, 0.1875, 0.6753], ["Sc", 0.0092, 0.0261, 0.4932], ["Sc", 0.2422, 0.2655, 0.3869], ["Sc", 0.2243, 0.1535, 0.2602], ["Sc", 0.1299, 0.4457, 0.5177], ["O", 0.4386, 0.2529, 0.2576], ["O", 0.8277, 0.1524, 0.5937], ["Sc", 0.3782, 0.9625, 0.5545], ["O", 0.0031, 0.0788, 0.2562], ["Sc", 0.3851, 0.0386, 0.7479], ["O", 0.9136, 0.6223, 0.2322], ["O", 0.7442, 0.7499, 0.8822], ["O", 0.4901, 0.6791, 0.7504], ["O", 0.2084, 0.2279, 0.6736], ["O", 0.416, 0.878, 0.7567], ["O", 0.9811, 0.7185, 0.6467], ["O", 0.23, 0.0018, 0.6922], ["O", 0.5317, 0.1559, 0.685], ["Sc", 0.995, 0.6927, 0.3854], ["Sc", 0.6771, 0.3193, 0.7386], ["Sc", 0.5614, 0.7538, 0.3155], ["Sc", 0.0093, 0.2627, 0.7644], ["O", 0.6019, 0.0973, 0.5301], ["Y", 0.1744, 0.4862, 0.3177], ["O", 0.6356, 0.6987, 0.4028], ["O", 0.4453, 0.0981, 0.3713], ["O", 0.7758, 0.2374, 0.414], ["O", 0.358, 0.9551, 0.4672], ["Sc", 0.7784, 0.8855, 0.7045], ["O", 0.7147, 0.206, 0.2773], ["O", 0.7794, 0.5786, 0.539], ["O", 0.049, 0.6161, 0.7467], ["Sc", 0.4091, 0.2428, 0.6554], ["O", 0.2014, 0.4259, 0.7651], ["O", 0.2357, 0.1561, 0.4628], ["Sc", 0.6734, 0.9649, 0.5658], ["Sc", 0.5122, 0.4272, 0.3075], ["Sc", 0.5707, 0.1148, 0.4416], ["O", 0.0253, 0.1181, 0.813], ["O", 0.3251, 0.6607, 0.8663], ["O", 0.4852, 0.3269, 0.7416], ["Sc", 0.8138, 0.3617, 0.3403], ["Sc", 0.1283, 0.7729, 0.2749], ["Sc", 0.0384, 0.1949, 0.6126], ["O", 0.557, 0.9149, 0.4184], ["O", 0.553, 0.1653, 0.8039], ["O", 0.7468, 0.5137, 0.7756], ["O", 0.2041, 0.8121, 0.3654], ["Y", 0.4175, 0.5699, 0.44], ["Sc", 0.736, 0.5689, 0.8595], ["O", 0.0061, 0.5446, 0.3313], ["O", 0.5759, 0.2954, 0.4784], ["Y", 0.2521, 0.6463, 0.7725], ["O", 0.4653, 0.872, 0.5966], ["O", 0.0169, 0.2282, 0.5029], ["O", 0.7362, 0.904, 0.7939], ["O", 0.2656, 0.3411, 0.301], ["O", 0.4431, 0.4054, 0.3944], ["O", 0.2467, 0.9661, 0.2508], ["Sc", 0.4539, 0.2826, 0.827], ["O", 0.2771, 0.6388, 0.4781], ["O", 0.0239, 0.0139, 0.5799], ["O", 0.5801, 0.9416, 0.8712], ["O", 0.9639, 0.2773, 0.3279], ["O", 0.3709, 0.6613, 0.3583], ["O", 0.2232, 0.66, 0.25], ["Y", 0.6317, 0.5968, 0.5991], ["Sc", 0.9804, 0.6652, 0.5209], ["O", 0.7974, 0.3741, 0.66], ["O", 0.9595, 0.7837, 0.3166], ["Y", 0.4771, 0.0829, 0.2813], ["O", 0.5589, 0.6077, 0.2731], ["Y", 0.0406, 0.5503, 0.6515], ["Sc", 0.7279, 0.9023, 0.421], ["O", 0.1757, 0.079, 0.3439], ["O", 0.9368, 0.0908, 0.6961], ["Sc", 0.9565, 0.2381, 0.42], ["O", 0.9487, 0.7323, 0.8451], ["O", 0.6589, 0.9861, 0.7009], ["O", 0.5543, 0.354, 0.5935], ["O", 0.5307, 0.5075, 0.8337], ["O", 0.167, 0.8154, 0.5605], ["O", 0.2699, 0.6332, 0.6739], ["O", 0.6956, 0.4528, 0.3465], ["O", 0.0242, 0.3412, 0.6762], ["Y", 0.731, 0.3286, 0.5626], ["Sc", 0.2411, 0.9978, 0.4129], ["Sc", 0.4137, 0.2817, 0.5222], ["O", 0.8066, 0.2289, 0.7663], ["Sc", 0.3446, 0.7928, 0.418], ["O", 0.9556, 0.8832, 0.7495], ["Sc", 0.9031, 0.9098, 0.8325], ["H", 0.8598, 0.6334, 0.264], ["H", 0.8856, 0.5244, 0.2281], ["H", 0.5285, 0.8843, 0.2217], ["H", 0.3252, 0.7267, 0.25], ["H", 0.4998, 0.9416, 0.8879], ["H", 0.0229, 0.7175, 0.8308], ["H", 0.2687, 0.584, 0.8922], ["H", 0.6627, 0.2951, 0.8818]]}, "definitions": "The barrier for holes is the channel's valence edge less the insulator's, and that for electrons is the insulator's conduction edge less the channel's. By our own rule, the glass's valence edge passes over one filled level for every 20 anions, which in oxides usually puts it 0.2 to 0.7 eV under the highest, and with nitrogen can put it further. Its conduction edge passes over up to as many empty levels that are spread over fewer than ten atoms.", "notes_on_the_results": {"caveats": ["The barriers rest on the dipoles of the film's faces, which the potential and the assumed amount of hydrogen set, and the standard errors leave that out. The potential feels no long-range field, and nothing keeps a film unpolarised. So a stack's barriers are for the film's middle, between faces whose own can differ by up to 1 eV in the stacks that count. An insulator that is grown on a sheet may meet it quite differently, and its screening of the sheet's gap isn't included."]}, "run_times": ["r²SCAN and HSE06 on the channel in our DFT code, 2 runs (3 to 12 atoms): 8 to 30 s each on 16 vCPUs (AMD EPYC, Intel Xeon).", "melt and quench of the film with PET-MAD, 16 runs (127 atoms): 1,062 to 2,477 s each on 4 vCPUs (AMD EPYC, Intel Xeon).", "relaxation of the sheet on the film with PET-MAD and D3, 16 runs (163 atoms): 277 to 875 s each on 4 vCPUs (AMD EPYC, Intel Xeon).", "r²SCAN+rVV10 relaxation of the stack in our DFT code, 16 runs (163 atoms): 62 to 233 s each on 16 vCPUs (AMD EPYC, Intel Xeon).", "melt, quench and vibrations of the glass with PET-MAD, on its energy's gradient, 6 runs (100 atoms): 3,482 to 4,461 s each on 4 vCPUs (AMD EPYC).", "r²SCAN relaxation of the glass in our DFT code, 6 runs (100 atoms): 92 to 617 s each on 16 vCPUs (AMD EPYC, Intel Xeon).", "levels of the glass in our DFT code, once with HSE06 and twice with dielectric-dependent PBE0, 6 runs (100 atoms): 216 to 330 s each on 16 vCPUs (AMD EPYC, Intel Xeon)."]}